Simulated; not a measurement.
{"formula": "CsS2O4", "space_group": "P2_1/c", "property": "refractive index and optical absorption", "method": {"name": "r²SCAN by independent particles, moved to HSE06's gap, without excitons, local fields, phonons or spin–orbit coupling", "program": "dft", "known_error": "In our tests on 54 crystals with direct gaps over 1.2 eV, it missed the refractive index measured below the gap by 3% on average, while Abbe numbers were about a quarter too high, and absorption near the edge was often only half the measured."}, "notes": ["The onsets share the error of HSE06's gap. In our tests on 150 semiconductors to which it gave 1 to 4 eV, HSE06 missed the measured gap by 0.3 eV on average, and was up to about 1 eV too narrow in ionic ones.", "Coordinates of k are in the reciprocal axes of the conventional cell.", "The remaining notes are on the crystal's structure and ground state.", "The gap in r²SCAN is typically 20 to 30% too narrow, by our tests."], "caution": "Some of these results are doubtful; see the notes after them.", "structure": {"cell": {"a": 9.663, "b": 15.575, "c": 7.679, "beta": 98.3}, "sites": [["Cs", "4e", 0.0879, 0.1008, 0.2183], ["Cs", "4e", 0.4096, 0.6009, 0.1625], ["S", "4e", 0.0407, 0.6328, 0.8358], ["S", "4e", 0.2086, 0.7033, 0.7497], ["S", "4e", 0.3214, 0.1751, 0.7254], ["S", "4e", 0.3157, 0.6058, 0.6275], ["O", "4e", 0.0254, 0.0848, 0.8154], ["O", "4e", 0.0456, 0.2024, 0.6108], ["O", "4e", 0.1042, 0.5796, 0.9811], ["O", "4e", 0.2245, 0.576, 0.4725], ["O", "4e", 0.3396, 0.1139, 0.5886], ["O", "4e", 0.3488, 0.2362, 0.1859], ["O", "4e", 0.3528, 0.5392, 0.7591], ["O", "4e", 0.4351, 0.6556, 0.5849]], "relaxed_in": "r²SCAN", "starting_structure": "a calculated one from the Materials Project"}, "values": {"refractive_index_at_long_wavelengths": 1.66, "electronic_permittivity": 2.75, "refractive_index_at_589_nm": 1.68, "refractive_index_at_589_nm_by_polarisation": {"at 19° from c": 1.63, "along b": 1.69, "at 10° from a": 1.72}, "birefringence_at_long_wavelengths": 0.078, "birefringence_at_589_nm": 0.091, "abbe_number": 34, "onset_of_direct_absorption_at_1_per_μm_eV": 3.93, "onset_above_band_gap_eV": 0.13, "onset_of_direct_absorption_at_10_per_μm_eV": 4.51, "direct_absorption_at_589_nm_per_μm": 0, "efficiency_of_an_ideal_solar_cell_0.5_μm_thick_by_direct_absorption_percent": 0.1}, "ground_state": {"method": "r²SCAN", "program": "dft", "energy_above_hull_meV_per_atom": 35, "magnetic_order": "none"}, "notes_on_the_results": {"notes": ["Every transition is moved up by 1.11 eV, which makes the least direct gap 3.81 eV, as in HSE06. That is also its band gap, to within 0.02 eV.", "The transition across r²SCAN's least direct gap, at the zone-boundary point k = (0.5, 0, 0), is forbidden or nearly so: its Kane energy 2|p|²/m is under 0.01 eV. The first transition at that point whose mean Kane energy is 1 eV or more lies 2.89 eV higher.", "Some polarisation reaches 1 per μm at 3.88 eV, but from 4.14 to 4.46 eV none does, and only at 5.44 eV do they all. The first polarisation lies nearly perpendicular to the bc plane and the last along b, 90° apart. In between, the strongest absorption falls back to 0.00 per μm, at 4.32 eV.", "Up to 11 eV, the mean ε₂, smoothed by 0.1 eV, has peaks of 1.2 at 4.6 eV, 0.60 at 5.1 eV, 3.2 at 6.8 eV and 4.6 at 7.6 eV.", "A weaker band lies below the main absorption, and the onset at 1 per μm may be either's."]}, "run_times": {"this_property": ["HSE06 single point with band energies (56 atoms, 4 k-points, bands at 7 k-points): 65 s on 32 vCPUs (AMD EPYC).", "r²SCAN single point with independent-particle optics (56 atoms, 18 k-points, 397 bands, k·p interpolation between the k-points): 88 s on 16 vCPUs (AMD EPYC).", "r²SCAN single point with independent-particle optics (56 atoms, 18 k-points, 1 k-point for the optics, 101 empty bands): 49 s on 16 vCPUs (AMD EPYC).", "Together these used 71 vCPU-minutes."]}}